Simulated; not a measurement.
{"formula": "Mg48Si34O85(OH)62", "space_group": "Pm", "property": "relaxed structure and ground state", "method": {"name": "r²SCAN", "program": "dft", "in_general": "The crystal is relaxed with density functional theory in a plane-wave PAW code, using r²SCAN, a meta-GGA functional, with spin. DFT starts from a learned potential's guess (PET-MAD or PET-OMat) where that lies near the starting structure, and from the starting structure too where the guess goes far. A few collinear magnetic orders are tried wherever a moment survives, and the relaxation keeps the starting symmetry unless such an order lowers it. All this is at 0 K, for perfectly ordered crystals, without zero-point energy, spin–orbit coupling, a Hubbard U or long-range dispersion forces."}, "caution": "Some of these results are doubtful; see the notes after them.", "structure": {"cell": {"a": 7.27, "b": 9.238, "c": 43.406, "beta": 91.3}, "sites": [["Mg", "1a", 0, 0, 0], ["Mg", "1a", -0.0029, 0, 0.2498], ["Mg", "1a", 0.0213, 0, 0.1247], ["Mg", "1a", 0.827, 0, 0.6263], ["Mg", "1a", 0.8335, 0, 0.5017], ["Mg", "1a", 0.8597, 0, 0.7507], ["Mg", "1a", 0.9031, 0, 0.3765], ["Mg", "1a", 0.9339, 0, 0.8752], ["Mg", "1b", 0.0166, 0.5, 0.0623], ["Mg", "1b", 0.0154, 0.5, 0.1871], ["Mg", "1b", 0.8253, 0.5, 0.5641], ["Mg", "1b", 0.8377, 0.5, 0.6885], ["Mg", "1b", 0.8536, 0.5, 0.4391], ["Mg", "1b", 0.892, 0.5, 0.8131], ["Mg", "1b", 0.9496, 0.5, 0.3124], ["Mg", "1b", 0.9727, 0.5, 0.9375], ["Mg", "2c", -0.0111, 0.3341, 0.25], ["Mg", "2c", 0.0025, 0.3344, 1.0003], ["Mg", "2c", 0.0161, 0.1657, 0.0627], ["Mg", "2c", 0.0119, 0.1658, 0.1875], ["Mg", "2c", 0.0194, 0.3342, 0.125], ["Mg", "2c", 0.8278, 0.3342, 0.626], ["Mg", "2c", 0.8275, 0.1658, 0.5638], ["Mg", "2c", 0.8375, 0.1657, 0.6882], ["Mg", "2c", 0.8373, 0.3342, 0.5014], ["Mg", "2c", 0.8567, 0.3344, 0.7504], ["Mg", "2c", 0.8622, 0.1659, 0.4389], ["Mg", "2c", 0.893, 0.1664, 0.8125], ["Mg", "2c", 0.8975, 0.3342, 0.3759], ["Mg", "2c", 0.9341, 0.3353, 0.8753], ["Mg", "2c", 0.9551, 0.1659, 0.313], ["Mg", "2c", 0.9715, 0.1664, 0.9381], ["H", "1a", 0.1132, 0, 0.5456], ["H", "1a", 0.1179, 0, 0.6675], ["H", "1a", 0.1578, 0, 0.4242], ["H", "1a", 0.1645, 0, 0.7894], ["H", "1a", 0.2212, 0, 0.9146], ["H", "1a", 0.2366, 0, 0.2945], ["H", "1a", 0.2756, 0, 0.0395], ["H", "1a", 0.281, 0, 0.1664], ["H", "1a", 0.5619, 0, 0.5856], ["H", "1a", 0.5804, 0, 0.7119], ["H", "1a", 0.587, 0, 0.4576], ["H", "1a", 0.6449, 0, 0.8361], ["H", "1a", 0.6712, 0, 0.3316], ["H", "1a", 0.6984, 0, 0.9605], ["H", "1a", 0.7243, 0, 0.2044], ["H", "1a", 0.734, 0, 0.0826], ["H", "1b", 0.111, 0.5, 0.6065], ["H", "1b", 0.1257, 0.5, 0.4847], ["H", "1b", 0.1339, 0.5, 0.7284], ["H", "1b", 0.1989, 0.5, 0.8528], ["H", "1b", 0.1817, 0.5, 0.3573], ["H", "1b", 0.2567, 0.5, 0.9762], ["H", "1b", 0.2635, 0.5, 0.2309], ["H", "1b", 0.2839, 0.5, 0.1028], ["H", "1b", 0.5661, 0.5, 0.6487], ["H", "1b", 0.5674, 0.5, 0.5222], ["H", "1b", 0.6047, 0.5, 0.775], ["H", "1b", 0.6156, 0.5, 0.3942], ["H", "1b", 0.6686, 0.5, 0.8973], ["H", "1b", 0.6942, 0.5, 0.2648], ["H", "1b", 0.7237, 0.5, 0.0217], ["H", "1b", 0.7346, 0.5, 0.1435], ["H", "2c", 0.2227, 0.3266, 0.9148], ["H", "2c", 0.2253, 0.3276, 0.2947], ["H", "2c", 0.2567, 0.1709, 0.9784], ["H", "2c", 0.2768, 0.3265, 0.0419], ["H", "2c", 0.2635, 0.178, 0.2304], ["H", "2c", 0.2801, 0.3241, 0.1674], ["H", "2c", 0.2839, 0.1747, 0.1047], ["H", "2c", 0.5684, 0.1762, 0.5213], ["H", "2c", 0.562, 0.3249, 0.5839], ["H", "2c", 0.5657, 0.1739, 0.6465], ["H", "2c", 0.5789, 0.3272, 0.7092], ["H", "2c", 0.5871, 0.3217, 0.4583], ["H", "2c", 0.6046, 0.1703, 0.7727], ["H", "2c", 0.6272, 0.172, 0.3939], ["H", "2c", 0.6438, 0.3268, 0.8363], ["Si", "2c", 0.2076, 0.1657, 0.6068], ["Si", "2c", 0.2097, 0.3345, 0.5466], ["Si", "2c", 0.2144, 0.3343, 0.6672], ["Si", "2c", 0.2218, 0.1649, 0.4865], ["Si", "2c", 0.2306, 0.1655, 0.7274], ["Si", "2c", 0.2449, 0.3362, 0.4269], ["Si", "2c", 0.2564, 0.3353, 0.7872], ["Si", "2c", 0.3009, 0.1646, 0.8466], ["Si", "2c", 0.2926, 0.166, 0.3676], ["Si", "2c", 0.5657, 0.1646, 0.9031], ["Si", "2c", 0.5593, 0.3341, 0.3216], ["Si", "2c", 0.6057, 0.3354, 0.9626], ["Si", "2c", 0.6061, 0.1642, 0.2623], ["Si", "2c", 0.6266, 0.1654, 0.0223], ["Si", "2c", 0.6276, 0.3348, 0.2027], ["Si", "2c", 0.6373, 0.3344, 0.0825], ["Si", "2c", 0.6378, 0.1655, 0.1427], ["O", "1a", -0.0185, 0, 0.5442], ["O", "1a", -0.0138, 0, 0.6673], ["O", "1a", 0.027, 0, 0.4208], ["O", "1a", 0.033, 0, 0.7904], ["O", "1a", 0.0888, 0, 0.9147], ["O", "1a", 0.1046, 0, 0.295], ["O", "1a", 0.144, 0, 0.041], ["O", "1a", 0.1491, 0, 0.1673], ["O", "1a", 0.29, 0, 0.605], ["O", "1a", 0.3055, 0, 0.4853], ["O", "1a", 0.3115, 0, 0.7246], ["O", "1a", 0.3687, 0, 0.8383], ["O", "1a", 0.3642, 0, 0.3706], ["O", "1a", 0.4973, 0, 0.9113], ["O", "1a", 0.521, 0, 0.264], ["O", "1a", 0.5551, 0, 0.1448], ["O", "1a", 0.5453, 0, 0.0252], ["O", "1a", 0.6936, 0, 0.5843], ["O", "1a", 0.712, 0, 0.7102], ["O", "1a", 0.719, 0, 0.4578], ["O", "1a", 0.7773, 0, 0.836], ["O", "1a", 0.8032, 0, 0.3313], ["O", "1a", 0.8301, 0, 0.9599], ["O", "1a", 0.8558, 0, 0.2064], ["O", "1a", 0.8659, 0, 0.0831], ["O", "1b", -0.0057, 0.5, 0.4826], ["O", "1b", 0.0022, 0.5, 0.7288], ["O", "1b", 0.0671, 0.5, 0.8522], ["O", "1b", 0.0497, 0.5, 0.3576], ["O", "1b", 0.125, 0.5, 0.9778], ["O", "1b", 0.1315, 0.5, 0.231], ["O", "1b", 0.1522, 0.5, 0.1042], ["O", "1b", 0.2927, 0.5, 0.545], ["O", "1b", 0.2963, 0.5, 0.665], ["O", "1b", 0.3356, 0.5, 0.7827], ["O", "1b", 0.3297, 0.5, 0.4269], ["O", "1b", 0.4839, 0.5, 0.3214], ["O", "1b", 0.5262, 0.5, 0.967], ["O", "1b", 0.5442, 0.5, 0.2048], ["O", "1b", 0.5552, 0.5, 0.0848], ["O", "1b", 0.6978, 0.5, 0.6472], ["O", "1b", 0.6993, 0.5, 0.5213], ["O", "1b", 0.7363, 0.5, 0.7732], ["O", "1b", 0.7476, 0.5, 0.3939], ["O", "1b", 0.8003, 0.5, 0.8982], ["O", "1b", 0.825, 0.5, 0.2682], ["O", "1b", 0.8554, 0.5, 0.0216], ["O", "1b", 0.8663, 0.5, 0.1447], ["O", "1b", 0.9792, 0.5, 0.6058], ["O", "2c", -0.0118, 0.1661, 0.606], ["O", "2c", -0.0096, 0.3342, 0.5446], ["O", "2c", -0.0049, 0.3336, 0.6674], ["O", "2c", 0.0028, 0.1653, 0.4832], ["O", "2c", 0.0115, 0.1665, 0.7288], ["O", "2c", 0.0269, 0.3359, 0.4216], ["O", "2c", 0.0381, 0.3335, 0.7899], ["O", "2c", 0.0772, 0.1722, 0.3587], ["O", "2c", 0.0848, 0.1675, 0.8531], ["O", "2c", 0.0909, 0.3315, 0.9151], ["O", "2c", 0.0935, 0.333, 0.2945], ["O", "2c", 0.1246, 0.1667, 0.9781], ["O", "2c", 0.132, 0.1689, 0.2308], ["O", "2c", 0.1448, 0.3324, 0.0414], ["O", "2c", 0.1483, 0.3319, 0.1675], ["O", "2c", 0.152, 0.1678, 0.1044], ["O", "2c", 0.2909, 0.2588, 0.5782], ["O", "2c", 0.2936, 0.2417, 0.6381], ["O", "2c", 0.2975, 0.2405, 0.5185], ["O", "2c", 0.3054, 0.2588, 0.6981], ["O", "2c", 0.314, 0.2593, 0.4591], ["O", "2c", 0.3268, 0.2389, 0.7581], ["O", "2c", 0.3573, 0.2675, 0.8178], ["O", "2c", 0.3448, 0.2443, 0.4002], ["O", "2c", 0.4346, 0.2221, 0.8747], ["O", "2c", 0.4276, 0.244, 0.3439], ["O", "2c", 0.5069, 0.2681, 0.9317], ["O", "2c", 0.5089, 0.2653, 0.2879], ["O", "2c", 0.533, 0.2379, 0.9913], ["O", "2c", 0.537, 0.2353, 0.2295], ["O", "2c", 0.5493, 0.2603, 0.0512], ["O", "2c", 0.5512, 0.2624, 0.1705], ["O", "2c", 0.5554, 0.2393, 0.111], ["O", "2c", 0.6939, 0.3322, 0.5841], ["O", "2c", 0.6977, 0.1676, 0.647], ["O", "2c", 0.7001, 0.1681, 0.5212], ["O", "2c", 0.7109, 0.3326, 0.7098], ["O", "2c", 0.7186, 0.3311, 0.4579], ["O", "2c", 0.7366, 0.1666, 0.7728], ["O", "2c", 0.759, 0.167, 0.3943], ["O", "2c", 0.7755, 0.3316, 0.8357], ["O", "2c", 0.7825, 0.1675, 0.8972], ["O", "2c", 0.7752, 0.3281, 0.3302], ["O", "2c", 0.8244, 0.3335, 0.9603], ["O", "2c", 0.8243, 0.1639, 0.2674], ["O", "2c", 0.8458, 0.1663, 0.0215], ["O", "2c", 0.8467, 0.3347, 0.2058], ["O", "2c", 0.8572, 0.1658, 0.1444], ["O", "2c", 0.8567, 0.3339, 0.083]], "relaxed_in": "r²SCAN", "starting_structure": "a measured one from the Crystallography Open Database", "before_relaxation": {"space_group": "Pm", "cell": {"a": 7.263, "b": 9.251, "c": 43.505, "beta": 91.32}, "sites": [["Mg", "1a", 0, 0, 0], ["Mg", "1a", 0.0065, 0, 0.2498], ["Mg", "1a", 0.0219, 0, 0.1245], ["Mg", "1a", 0.8448, 0, 0.6256], ["Mg", "1a", 0.8573, 0, 0.5014], ["Mg", "1a", 0.8692, 0, 0.7502], ["Mg", "1a", 0.9219, 0, 0.3759], ["Mg", "1a", 0.9344, 0, 0.8756], ["Mg", "1b", 0.0139, 0.5, 0.0623], ["Mg", "1b", 0.0186, 0.5, 0.1872], ["Mg", "1b", 0.8453, 0.5, 0.5637], ["Mg", "1b", 0.8519, 0.5, 0.6878], ["Mg", "1b", 0.8815, 0.5, 0.4389], ["Mg", "1b", 0.8974, 0.5, 0.813], ["Mg", "1b", 0.9692, 0.5, 0.3127], ["Mg", "1b", 0.9721, 0.5, 0.9379], ["Mg", "2c", 0.0014, 0.3338, 0.2498], ["Mg", "2c", 0.0011, 0.3336, 0.9999], ["Mg", "2c", 0.014, 0.1661, 0.0622], ["Mg", "2c", 0.0161, 0.1661, 0.1872], ["Mg", "2c", 0.0194, 0.3332, 0.1244], ["Mg", "2c", 0.8447, 0.3335, 0.6253], ["Mg", "2c", 0.8459, 0.1667, 0.5635], ["Mg", "2c", 0.8517, 0.1667, 0.6877], ["Mg", "2c", 0.8559, 0.3336, 0.5012], ["Mg", "2c", 0.8681, 0.3334, 0.75], ["Mg", "2c", 0.8794, 0.1657, 0.4388], ["Mg", "2c", 0.8963, 0.166, 0.8128], ["Mg", "2c", 0.921, 0.3336, 0.376], ["Mg", "2c", 0.9345, 0.3334, 0.8757], ["Mg", "2c", 0.9686, 0.1669, 0.3129], ["Mg", "2c", 0.9715, 0.1661, 0.9382], ["H", "1a", 0.1405, 0, 0.5445], ["H", "1a", 0.1405, 0, 0.6676], ["H", "1a", 0.1755, 0, 0.4204], ["H", "1a", 0.1815, 0, 0.7905], ["H", "1a", 0.2265, 0, 0.9153], ["H", "1a", 0.2555, 0, 0.2949], ["H", "1a", 0.2765, 0, 0.0413], ["H", "1a", 0.2845, 0, 0.1673], ["H", "1a", 0.5725, 0, 0.5842], ["H", "1a", 0.5845, 0, 0.7096], ["H", "1a", 0.5985, 0, 0.4579], ["H", "1a", 0.6355, 0, 0.8355], ["H", "1a", 0.6605, 0, 0.3304], ["H", "1a", 0.6875, 0, 0.9601], ["H", "1a", 0.7175, 0, 0.206], ["H", "1a", 0.7265, 0, 0.0832], ["H", "1b", 0.1325, 0.5, 0.6066], ["H", "1b", 0.1525, 0.5, 0.4822], ["H", "1b", 0.1535, 0.5, 0.729], ["H", "1b", 0.2105, 0.5, 0.8528], ["H", "1b", 0.2135, 0.5, 0.3575], ["H", "1b", 0.2605, 0.5, 0.9781], ["H", "1b", 0.2765, 0.5, 0.2302], ["H", "1b", 0.2845, 0.5, 0.1045], ["H", "1b", 0.5745, 0.5, 0.6464], ["H", "1b", 0.5785, 0.5, 0.521], ["H", "1b", 0.6095, 0.5, 0.7728], ["H", "1b", 0.6285, 0.5, 0.3937], ["H", "1b", 0.6535, 0.5, 0.8976], ["H", "1b", 0.6925, 0.5, 0.2674], ["H", "1b", 0.7105, 0.5, 0.0217], ["H", "1b", 0.7255, 0.5, 0.145], ["H", "2c", 0.2295, 0.3324, 0.9156], ["H", "2c", 0.2495, 0.3331, 0.295], ["H", "2c", 0.2625, 0.1679, 0.9787], ["H", "2c", 0.2785, 0.333, 0.0418], ["H", "2c", 0.2795, 0.1669, 0.2303], ["H", "2c", 0.2815, 0.333, 0.1671], ["H", "2c", 0.2845, 0.1688, 0.1042], ["H", "2c", 0.5745, 0.1671, 0.5208], ["H", "2c", 0.5755, 0.3332, 0.5842], ["H", "2c", 0.5765, 0.1661, 0.6468], ["H", "2c", 0.5835, 0.3339, 0.7097], ["H", "2c", 0.5995, 0.332, 0.4584], ["H", "2c", 0.6035, 0.1664, 0.7729], ["H", "2c", 0.6245, 0.167, 0.3941], ["H", "2c", 0.6355, 0.3321, 0.8356], ["Si", "2c", 0.2237, 0.1664, 0.6068], ["Si", "2c", 0.2259, 0.3341, 0.5465], ["Si", "2c", 0.2276, 0.334, 0.6672], ["Si", "2c", 0.2363, 0.1654, 0.487], ["Si", "2c", 0.2411, 0.1661, 0.7277], ["Si", "2c", 0.2642, 0.3342, 0.4275], ["Si", "2c", 0.2656, 0.3336, 0.7876], ["Si", "2c", 0.3015, 0.1654, 0.8468], ["Si", "2c", 0.3011, 0.1663, 0.3674], ["Si", "2c", 0.5653, 0.1646, 0.9033], ["Si", "2c", 0.5739, 0.3353, 0.3224], ["Si", "2c", 0.605, 0.3339, 0.9627], ["Si", "2c", 0.6117, 0.1656, 0.2631], ["Si", "2c", 0.624, 0.1663, 0.0222], ["Si", "2c", 0.6313, 0.3332, 0.2032], ["Si", "2c", 0.6352, 0.3326, 0.0825], ["Si", "2c", 0.6374, 0.1655, 0.1428], ["O", "1a", 0.0028, 0, 0.5445], ["O", "1a", 0.0045, 0, 0.6676], ["O", "1a", 0.0376, 0, 0.4204], ["O", "1a", 0.0417, 0, 0.7905], ["O", "1a", 0.0889, 0, 0.9153], ["O", "1a", 0.116, 0, 0.2949], ["O", "1a", 0.1405, 0, 0.0413], ["O", "1a", 0.1491, 0, 0.1673], ["O", "1a", 0.3033, 0, 0.6045], ["O", "1a", 0.3166, 0, 0.4851], ["O", "1a", 0.3227, 0, 0.7249], ["O", "1a", 0.3697, 0, 0.8394], ["O", "1a", 0.3748, 0, 0.3688], ["O", "1a", 0.4905, 0, 0.9124], ["O", "1a", 0.5205, 0, 0.2613], ["O", "1a", 0.5505, 0, 0.1436], ["O", "1a", 0.5535, 0, 0.0225], ["O", "1a", 0.7071, 0, 0.5842], ["O", "1a", 0.7215, 0, 0.7096], ["O", "1a", 0.7366, 0, 0.4579], ["O", "1a", 0.7726, 0, 0.8355], ["O", "1a", 0.7987, 0, 0.3304], ["O", "1a", 0.8263, 0, 0.9601], ["O", "1a", 0.856, 0, 0.206], ["O", "1a", 0.8641, 0, 0.0832], ["O", "1b", 0.0136, 0.5, 0.4822], ["O", "1b", 0.0164, 0.5, 0.729], ["O", "1b", 0.0731, 0.5, 0.8528], ["O", "1b", 0.0749, 0.5, 0.3575], ["O", "1b", 0.1242, 0.5, 0.9781], ["O", "1b", 0.1383, 0.5, 0.2302], ["O", "1b", 0.1491, 0.5, 0.1045], ["O", "1b", 0.3058, 0.5, 0.5451], ["O", "1b", 0.3102, 0.5, 0.6655], ["O", "1b", 0.3417, 0.5, 0.7827], ["O", "1b", 0.3438, 0.5, 0.4268], ["O", "1b", 0.4635, 0.5, 0.3174], ["O", "1b", 0.5265, 0.5, 0.9648], ["O", "1b", 0.5485, 0.5, 0.2056], ["O", "1b", 0.5545, 0.5, 0.0827], ["O", "1b", 0.711, 0.5, 0.6464], ["O", "1b", 0.716, 0.5, 0.521], ["O", "1b", 0.7479, 0.5, 0.7728], ["O", "1b", 0.7666, 0.5, 0.3937], ["O", "1b", 0.7926, 0.5, 0.8976], ["O", "1b", 0.8311, 0.5, 0.2674], ["O", "1b", 0.8494, 0.5, 0.0217], ["O", "1b", 0.863, 0.5, 0.145], ["O", "1b", 0.9961, 0.5, 0.6066], ["O", "2c", 0.003, 0.166, 0.6064], ["O", "2c", 0.0105, 0.3344, 0.5449], ["O", "2c", 0.014, 0.3332, 0.6681], ["O", "2c", 0.0183, 0.1665, 0.4834], ["O", "2c", 0.0206, 0.1664, 0.7293], ["O", "2c", 0.0428, 0.3328, 0.4215], ["O", "2c", 0.0468, 0.3329, 0.791], ["O", "2c", 0.0773, 0.1677, 0.3579], ["O", "2c", 0.0812, 0.168, 0.8536], ["O", "2c", 0.0902, 0.3324, 0.9156], ["O", "2c", 0.1121, 0.3331, 0.295], ["O", "2c", 0.1232, 0.1679, 0.9787], ["O", "2c", 0.1378, 0.1669, 0.2303], ["O", "2c", 0.1419, 0.333, 0.0418], ["O", "2c", 0.1466, 0.333, 0.1671], ["O", "2c", 0.1499, 0.1688, 0.1042], ["O", "2c", 0.307, 0.2624, 0.5773], ["O", "2c", 0.3106, 0.2381, 0.638], ["O", "2c", 0.3122, 0.2409, 0.5179], ["O", "2c", 0.3208, 0.2614, 0.6985], ["O", "2c", 0.3246, 0.2598, 0.4596], ["O", "2c", 0.3348, 0.233, 0.7588], ["O", "2c", 0.3638, 0.2664, 0.8179], ["O", "2c", 0.3855, 0.2453, 0.4027], ["O", "2c", 0.4425, 0.2237, 0.8748], ["O", "2c", 0.4725, 0.2343, 0.3458], ["O", "2c", 0.5034, 0.2647, 0.9323], ["O", "2c", 0.5158, 0.262, 0.2889], ["O", "2c", 0.5359, 0.247, 0.9923], ["O", "2c", 0.5441, 0.2375, 0.2306], ["O", "2c", 0.5508, 0.2533, 0.0511], ["O", "2c", 0.5533, 0.2586, 0.1709], ["O", "2c", 0.5568, 0.244, 0.1112], ["O", "2c", 0.7079, 0.3332, 0.5842], ["O", "2c", 0.7115, 0.1661, 0.6468], ["O", "2c", 0.7136, 0.1671, 0.5208], ["O", "2c", 0.7211, 0.3339, 0.7097], ["O", "2c", 0.7383, 0.332, 0.4584], ["O", "2c", 0.7434, 0.1664, 0.7729], ["O", "2c", 0.7616, 0.167, 0.3941], ["O", "2c", 0.7718, 0.3321, 0.8356], ["O", "2c", 0.7912, 0.1664, 0.8978], ["O", "2c", 0.7923, 0.3322, 0.3305], ["O", "2c", 0.825, 0.3338, 0.9604], ["O", "2c", 0.8309, 0.1652, 0.2679], ["O", "2c", 0.8511, 0.167, 0.0217], ["O", "2c", 0.8588, 0.333, 0.206], ["O", "2c", 0.8642, 0.1667, 0.1446], ["O", "2c", 0.8661, 0.3326, 0.0832]]}}, "values": {"volume_Å3_per_atom": 10.01, "density_g_per_cm3": 2.58, "formation_energy_eV_per_atom": -2.456, "cohesive_energy_eV_per_atom": 5.22, "band_gap_eV": 5.13, "least_direct_gap_eV": 5.13, "magnetic_order": "none"}, "measured": ["The calculation began from the structure of COD 9003103 (Capitani and Mellini, American Mineralogist, 2004)."], "notes_on_the_results": {"notes": ["Relaxed Mg₄₈Si₃₄O₈₅(OH)₆₂: space group Pm, 291 atoms in the primitive cell, 10.01 Å³ per atom, 2.58 g/cm³", "Neighbours: Mg1 to Mg32 have 6 O at 2.02 to 2.22 Å [MgO₆ octahedron, angles 81 to 102°]. H1 to H3, H13, H16, H17 and H19 have 1 O at 0.96 Å, and face 1 O at 2.75 to 2.86 Å (O–H···O 115 to 144°, beyond van der Waals contact). H4, H14, H21, H28 and H31 have 1 O at 0.96 Å, and face 1 O at 2.54 to 2.74 Å (O–H···O 120 to 147°). H5, H7 to H10, H12, H22, H24 to H26 and H33 to H46 have 1 O at 0.96 Å, and face 1 O at 2.01 to 2.25 Å (O–H···O 156 to 177°). H6, H11, H23 and H47 have 1 O at 0.96 Å, and face 1 O at 2.28 to 2.48 Å (O–H···O 149 to 155°). H15, H18, H20, H29, H30 and H32 have 1 O at 0.96 Å, and face 2 O at 2.75 to 2.89 Å (O–H···O 113 to 117°, beyond van der Waals contact). H27 has 1 O at 0.96 Å, and faces 1 O at 1.99 Å (O–H···O 175°). Si1 to Si17 have 4 O at 1.59 to 1.65 Å [SiO₄ tetrahedron, angles 102 to 116°]. O1 to O8, O18 to O32, O41 to O49, O59 to O65 and O83 to O90 have 1 H at 0.96 Å and 3 Mg at 2.02 to 2.13 Å. O9 to O17, O33 to O40, O66 to O74 and O76 to O82 have 2 Si at 1.62 to 1.65 Å (135 to 142° apart). O50 to O58 and O91 to O98 have 1 Si at 1.59 to 1.61 Å and 3 Mg at 2.12 to 2.22 Å. O75 has 2 Si at 1.61 Å (175° apart). The shortest Si–Si distance is 3.03 Å, Mg–Mg 3.04 Å and Mg–Si 3.25 Å.", "DFT ends in this structure from a learned potential's guess. From the starting structure it ends in a similar one, which isn't clearly lower.", "Formation energy: −2.456 eV per atom, from hcp Mg (space group P6_3/mmc), H₂ molecules, Si (space group Fd-3m) and O₂ molecules.", "Magnetism: no moments survive from a start with parallel spins.", "Band gap (r²SCAN): 5.13 eV, direct, at Γ. The valence bands are as high at the zone-boundary point k = (0.5, 0, 0), to within 0.01 eV. Here k is in the reciprocal axes of the conventional cell."]}, "run_times": {"this_calculation": ["The learned potential PET-MAD, first guess at the structure, which DFT may not use (291 atoms): 5.5 min on 4 vCPUs (AMD EPYC).", "r²SCAN single point, 4 runs (291 atoms): from 3.6 min (8 k-points, spin-polarised) to 4.4 min (20 k-points) on 16 vCPUs, summing to 16 min.", "r²SCAN relaxation, 3 runs (291 atoms): from 95 s (8 k-points, 2 steps) to 9.8 min (9 k-points, 8 steps) on 16 vCPUs, summing to 19 min.", "r²SCAN single point with band energies, 2 runs (291 atoms, 8 k-points): 5.5 min (bands at 26 k-points) and 8.5 min (bands at 30 k-points) on 16 vCPUs (AMD EPYC).", "Together these used 14 vCPU-hours."]}}